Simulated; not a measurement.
{"material": "amorphous Al₀.₇Mg₀.₃O₁.₃₅ on monolayer WSe₂", "family": "amorphous insulators on monolayer channels", "design": {"channel": "WSe2", "host": "Al", "guest": "Mg", "share": 0.3, "nitrogen": 0}, "what": "one periodic stack of amorphous Al₀.₇Mg₀.₃O₁.₃₅ and monolayer WSe₂, with two interfaces", "formula": "Al44Mg19W12H8O89Se24", "method": "A stack is periodic, with one perfect trigonal prismatic sheet of 12 formula units between the two faces of a film of the insulator. The film was melted and quenched alone by the learned potential PET-MAD, with every mass set to 25 u, and four hydrogens on each face, which extra anions balance (two H₂O in an oxide). Restraints kept it within 21 Å, the anions apart, and each hydrogen on an anion near its face. That potential, with D3's dispersion, laid the sheet on the film and set the stack's height. Then r²SCAN+rVV10 relaxed its atoms for up to about eight steps at Γ, and r²SCAN at one other k-point lined up the sheet and the film's middle by the potentials at their atoms. The insulator's edges are medians over 6 cells of the glass alone, which PET-MAD quenched and r²SCAN relaxed. They are from PBE0 with 1/ε∞ of exact exchange, in one snapshot of PET-MAD's zero-point and 300 K vibrations. The sheet is cut from the 2H crystal, as r²SCAN+rVV10 relaxes that. Its edges are the free sheet's in HSE06, each moved as spin–orbit coupling moves r²SCAN's. The code is our DFT code, but for the crystal, the spin–orbit shifts and the glass's ε∞, which are VASP's.", "check_against_measurements": {"summary": "This method failed its check, against 20 barriers for holes by photoemission on MoS₂ and WS₂ of one or more layers. A change of insulator was 1.31 eV off (root mean square), where 0.5 was allowed and predicting no change gives 1.28. The values were 1.0 eV off, and the worst, one each of TiO₂ and ZnO, 2.5 eV. Three changes of channel on silica were 0.95 eV off, against 0.57. Six conduction edges by internal photoemission were from 0.4 eV too low to 1.4 eV too high. These figures are from before hydrogen was tethered to the anions in the melt. The channel's gap, which the barrier for electrons subtracts, is unchecked, as are the density, the permittivity and the bonds.", "properties": {}}, "caveats": ["The barriers rest on the dipoles of the film's faces, which the potential and the assumed amount of hydrogen set, and the standard errors leave that out. The potential feels no long-range field, and nothing keeps a film unpolarised. So a stack's barriers are for the film's middle, between faces whose own can differ by 2 eV. An insulator that is grown on a sheet may meet it quite differently, and its screening of the sheet's gap isn't included.", "A stack has a gap if r²SCAN gives it over 0.3 eV at its one k-point. The others are averaged in, and the mean is unsound if they are the majority.", "By our own rule, a cell is partly crystallised if its cations' strongest Bragg peak is over half a perfect crystal's. Glassy ones have 0.15 to 0.4 of it, and some lie between.", "The hybrid's gaps of these glasses can miss those of real films by about 2 eV either way. Silica's is 9.9 eV against a measured 8.9 (Afanas'ev and Stesmans, 2000).", "The quick quench leaves defects in some films, such as molecules of water, or silicon with under four anions."], "this_stack": {"electron_barrier_ev": 1.106, "hole_barrier_ev": 4.088, "r2scan_gap_at_one_k_point_ev": 2.259}, "mean_of_all_stacks": {"electron_barrier_ev": 1.828, "hole_barrier_ev": 3.365, "percent_with_a_gap": 100.0}, "partly_crystallised": false, "strongest_bragg_peak_of_the_cations": 0.199, "closest_pair_across_without_hydrogen": {"atoms": "Se–O", "angstrom": 2.73}, "hydrogens_on_no_anion": 0, "oxygens_with_two_or_more_hydrogens": 0, "quench_ps": 14.4, "structure_from_learned_potential": {"lattice_angstrom": [[11.424, 0.0, 0.0], [-5.712, 9.894, 0.0], [0.0, 0.0, 26.387]], "sites_fractional": [["W", 0.1524, 0.646, 0.063], ["Se", 0.8204, 0.314, 0.9996], ["Se", 0.8195, 0.3155, 0.1259], ["W", 0.3202, 0.9811, 0.0627], ["Se", 0.9871, 0.6477, 0.9996], ["Se", 0.9858, 0.6473, 0.1254], ["W", 0.1532, 0.1477, 0.0625], ["Se", 0.821, 0.815, 0.9997], ["Se", 0.8203, 0.8132, 0.1259], ["W", 0.318, 0.4795, 0.0627], ["Se", 0.9867, 0.1475, 0.9995], ["Se", 0.9876, 0.1479, 0.1262], ["W", 0.4884, 0.8145, 0.0634], ["Se", 0.152, 0.4799, 0.9997], ["Se", 0.1526, 0.4804, 0.1261], ["W", 0.4854, 0.3139, 0.0614], ["Se", 0.1536, 0.9809, 0.9995], ["Se", 0.1541, 0.9816, 0.1257], ["W", 0.6543, 0.6473, 0.0625], ["Se", 0.3184, 0.3141, 0.9989], ["Se", 0.3203, 0.3139, 0.1253], ["W", 0.8214, 0.9814, 0.0632], ["Se", 0.4867, 0.6463, 0.0008], ["Se", 0.487, 0.6463, 0.1257], ["W", 0.6543, 0.1479, 0.0628], ["Se", 0.3206, 0.8115, 0.0009], ["Se", 0.3201, 0.8143, 0.1257], ["W", 0.8194, 0.4806, 0.0624], ["Se", 0.4875, 0.1466, 0.9993], ["Se", 0.4868, 0.1488, 0.1251], ["W", 0.9874, 0.8149, 0.0627], ["Se", 0.654, 0.4815, 0.9988], ["Se", 0.6509, 0.4789, 0.1243], ["W", 0.9864, 0.3138, 0.0629], ["Se", 0.6552, 0.9814, 0.0004], ["Se", 0.6545, 0.9817, 0.1262], ["Al", 0.3844, 0.0634, 0.4956], ["Mg", 0.1386, 0.1839, 0.3271], ["O", 0.2318, 0.9341, 0.5186], ["Mg", 0.0884, 0.9934, 0.5089], ["O", 0.0458, 0.9707, 0.3495], ["O", 0.3476, 0.8181, 0.811], ["O", 0.7745, 0.5164, 0.2156], ["O", 0.5518, 0.6229, 0.5523], ["Al", 0.6918, 0.3255, 0.5577], ["O", 0.7416, 0.6733, 0.4679], ["Al", 0.086, 0.2542, 0.7754], ["Al", 0.0235, 0.5533, 0.5116], ["Al", 0.235, 0.5083, 0.8194], ["O", 0.4159, 0.9059, 0.6272], ["Mg", 0.9063, 0.9672, 0.4046], ["Al", 0.6918, 0.4976, 0.2734], ["O", 0.2567, 0.604, 0.8722], ["O", 0.78, 0.4483, 0.3162], ["O", 0.0039, 0.876, 0.4506], ["Al", 0.5025, 0.3422, 0.4652], ["O", 0.9629, 0.1412, 0.3588], ["Mg", 0.8178, 0.744, 0.6952], ["O", 0.4638, 0.704, 0.649], ["Al", 0.6173, 0.4853, 0.7302], ["O", 0.2773, 0.8546, 0.7181], ["O", 0.7752, 0.2848, 0.5053], ["O", 0.4837, 0.1534, 0.3324], ["Al", 0.3267, 0.7155, 0.6213], ["O", 0.1801, 0.9306, 0.6479], ["Mg", 0.9043, 0.7636, 0.3275], ["O", 0.2484, 0.4519, 0.4182], ["Al", 0.239, 0.7819, 0.5216], ["O", 0.0689, 0.6974, 0.5514], ["O", 0.0265, 0.0856, 0.6606], ["O", 0.4625, 0.0894, 0.7969], ["O", 0.6658, 0.0241, 0.838], ["Al", 0.6585, 0.8756, 0.8526], ["O", 0.9973, 0.9075, 0.5742], ["O", 0.5679, 0.8142, 0.3224], ["Al", 0.4809, 0.7996, 0.3776], ["Al", 0.9035, 0.5058, 0.3624], ["Al", 0.3603, 0.3771, 0.7588], ["O", 0.2435, 0.1175, 0.2829], ["O", 0.0656, 0.7848, 0.288], ["O", 0.5919, 0.3738, 0.5993], ["Al", 0.6609, 0.5766, 0.5227], ["Mg", 0.6498, 0.763, 0.6028], ["O", 0.1302, 0.1407, 0.4551], ["O", 0.7425, 0.1547, 0.3397], ["O", 0.599, 0.1575, 0.5816], ["O", 0.3419, 0.925, 0.8917], ["O", 0.4716, 0.9695, 0.5097], ["O", 0.2177, 0.1781, 0.6013], ["Mg", 0.8379, 0.0741, 0.6116], ["Al", 0.1602, 0.9526, 0.307], ["O", 0.0873, 0.3401, 0.6277], ["O", 0.4911, 0.3349, 0.7654], ["Mg", 0.6362, 0.2434, 0.6489], ["Al", 0.1877, 0.2729, 0.6533], ["O", 0.1581, 0.6185, 0.6475], ["O", 0.6036, 0.3264, 0.42], ["O", 0.6516, 0.9358, 0.5859], ["O", 0.7696, 0.9005, 0.6662], ["O", 0.0374, 0.4514, 0.5574], ["O", 0.3013, 0.151, 0.8678], ["O", 0.2821, 0.6021, 0.7578], ["O", 0.9657, 0.4068, 0.6977], ["O", 0.5198, 0.8111, 0.8997], ["O", 0.7887, 0.6276, 0.5694], ["Al", 0.3449, 0.4381, 0.3652], ["O", 0.207, 0.2842, 0.7231], ["Al", 0.0915, 0.3317, 0.5606], ["Al", 0.533, 0.2136, 0.7468], ["O", 0.8035, 0.8609, 0.8497], ["O", 0.3257, 0.276, 0.3636], ["Al", 0.7365, 0.5154, 0.6304], ["Mg", 0.1714, 0.0139, 0.4107], ["Al", 0.4147, 0.0283, 0.378], ["O", 0.9204, 0.6855, 0.6499], ["O", 0.3544, 0.4095, 0.6353], ["O", 0.7307, 0.6661, 0.2907], ["Mg", 0.606, 0.9285, 0.6689], ["O", 0.545, 0.9194, 0.738], ["Mg", 0.8669, 0.2136, 0.3976], ["O", 0.2324, 0.3833, 0.521], ["Al", 0.2026, 0.8046, 0.7773], ["O", 0.6784, 0.4056, 0.6912], ["Al", 0.6377, 0.7129, 0.3284], ["Al", 0.5335, 0.9866, 0.5727], ["Mg", 0.395, 0.5773, 0.5091], ["Al", 0.957, 0.7377, 0.584], ["O", 0.3587, 0.0747, 0.432], ["O", 0.834, 0.3642, 0.4028], ["O", 0.7525, 0.1418, 0.6631], ["Al", 0.9025, 0.011, 0.7086], ["O", 0.7864, 0.062, 0.4539], ["O", 0.1732, 0.6415, 0.4713], ["Al", 0.475, 0.5575, 0.6619], ["O", 0.5567, 0.7479, 0.8046], ["Mg", 0.4017, 0.3114, 0.5809], ["Mg", 0.6675, 0.2754, 0.352], ["O", 0.9037, 0.8915, 0.7486], ["O", 0.4654, 0.1357, 0.6883], ["O", 0.1641, 0.9122, 0.8125], ["Mg", 0.5925, 0.9437, 0.4608], ["O", 0.918, 0.6583, 0.3828], ["Mg", 0.7254, 0.7479, 0.7911], ["Al", 0.6084, 0.6556, 0.4258], ["Al", 0.0961, 0.5208, 0.7404], ["O", 0.5104, 0.9584, 0.3983], ["Al", 0.5952, 0.0475, 0.7859], ["O", 0.0669, 0.6531, 0.7542], ["Mg", 0.9903, 0.9365, 0.8168], ["Al", 0.8988, 0.7017, 0.4439], ["O", 0.9, 0.5558, 0.4734], ["Al", 0.8666, 0.1961, 0.4969], ["O", 0.9408, 0.1722, 0.5512], ["Al", 0.1886, 0.572, 0.4099], ["O", 0.2202, 0.3927, 0.3159], ["Al", 0.7562, 0.3879, 0.4566], ["O", 0.7521, 0.7843, 0.382], ["O", 0.0057, 0.309, 0.4593], ["Al", 0.3566, 0.7765, 0.8752], ["O", 0.4939, 0.4928, 0.4647], ["Mg", 0.0956, 0.7377, 0.682], ["Al", 0.4353, 0.7623, 0.7678], ["O", 0.6571, 0.4186, 0.5074], ["O", 0.9237, 0.1572, 0.742], ["O", 0.6912, 0.2089, 0.7536], ["O", 0.7498, 0.6241, 0.755], ["Al", 0.3419, 0.9747, 0.671], ["O", 0.0709, 0.4006, 0.7898], ["Mg", 0.1731, 0.7291, 0.3325], ["Al", 0.1056, 0.0162, 0.6215], ["O", 0.5208, 0.3838, 0.2789], ["O", 0.4781, 0.5228, 0.7265], ["O", 0.0695, 0.5397, 0.3604], ["O", 0.5124, 0.5748, 0.367], ["O", 0.2835, 0.3871, 0.8135], ["Al", 0.4045, 0.24, 0.3094], ["O", 0.5257, 0.7513, 0.4404], ["Al", 0.3238, 0.0263, 0.8403], ["O", 0.6516, 0.614, 0.6533], ["O", 0.8291, 0.4174, 0.6087], ["Al", 0.0068, 0.4521, 0.6281], ["O", 0.4094, 0.2232, 0.5137], ["O", 0.3088, 0.6999, 0.3717], ["O", 0.3286, 0.7133, 0.5546], ["O", 0.2525, 0.9196, 0.3541], ["Al", 0.1592, 0.3065, 0.4606], ["Al", 0.8367, 0.2396, 0.7166], ["O", 0.0782, 0.1329, 0.8188], ["H", 0.8942, 0.123, 0.3331], ["H", 0.87, 0.5768, 0.2188], ["H", 0.6794, 0.0633, 0.3299], ["H", 0.1676, 0.4372, 0.3146], ["H", 0.372, 0.2426, 0.8722], ["H", 0.1617, 0.1657, 0.8386], ["H", 0.5094, 0.7414, 0.9237], ["H", 0.3513, 0.958, 0.9261]]}, "structure_after_r2scan": {"lattice_angstrom": [[11.424, 0.0, 0.0], [-5.712, 9.894, 0.0], [0.0, 0.0, 26.387]], "sites_fractional": [["W", 0.1373, 0.6007, 0.0652], ["Se", 0.8041, 0.268, 0.0026], ["Se", 0.8042, 0.2695, 0.1296], ["W", 0.3034, 0.9342, 0.0654], ["Se", 0.97, 0.6011, 0.0022], ["Se", 0.9711, 0.6007, 0.1283], ["W", 0.1377, 0.1018, 0.0657], ["Se", 0.8042, 0.7686, 0.0026], ["Se", 0.8039, 0.7662, 0.1297], ["W", 0.3033, 0.4343, 0.0654], ["Se", 0.97, 0.101, 0.0029], ["Se", 0.9718, 0.102, 0.1295], ["W", 0.4719, 0.7691, 0.066], ["Se", 0.1362, 0.4334, 0.0021], ["Se", 0.1378, 0.4352, 0.129], ["W", 0.4692, 0.2683, 0.0647], ["Se", 0.1366, 0.9347, 0.0022], ["Se", 0.1376, 0.9348, 0.129], ["W", 0.638, 0.6009, 0.0658], ["Se", 0.3024, 0.2681, 0.0017], ["Se", 0.3044, 0.2686, 0.1289], ["W", 0.8049, 0.9344, 0.0667], ["Se", 0.4715, 0.6018, 0.0027], ["Se", 0.4709, 0.601, 0.1289], ["W", 0.6384, 0.1023, 0.0664], ["Se", 0.3047, 0.7669, 0.0024], ["Se", 0.3037, 0.7678, 0.1287], ["W", 0.8027, 0.4343, 0.0657], ["Se", 0.4719, 0.1014, 0.0026], ["Se", 0.4696, 0.1021, 0.1286], ["W", 0.9706, 0.768, 0.0657], ["Se", 0.6373, 0.435, 0.0018], ["Se", 0.6343, 0.432, 0.1284], ["W", 0.9705, 0.2683, 0.0661], ["Se", 0.6406, 0.9372, 0.0038], ["Se", 0.6378, 0.9351, 0.1298], ["Al", 0.3912, 0.0732, 0.4943], ["Mg", 0.1422, 0.1957, 0.324], ["O", 0.24, 0.942, 0.5181], ["Mg", 0.0966, 0.0054, 0.5077], ["O", 0.0477, 0.9818, 0.3477], ["O", 0.3513, 0.8247, 0.8114], ["O", 0.7826, 0.5409, 0.2145], ["O", 0.5557, 0.6349, 0.5516], ["Al", 0.6955, 0.3368, 0.5573], ["O", 0.7443, 0.6839, 0.4668], ["Al", 0.0921, 0.2645, 0.7751], ["Al", 0.0214, 0.5579, 0.5101], ["Al", 0.2377, 0.5157, 0.8192], ["O", 0.4221, 0.9179, 0.6267], ["Mg", 0.9093, 0.9822, 0.404], ["Al", 0.6942, 0.5109, 0.2719], ["O", 0.2577, 0.6098, 0.8722], ["O", 0.7806, 0.4593, 0.3147], ["O", 0.009, 0.8859, 0.4498], ["Al", 0.5046, 0.3531, 0.4652], ["O", 0.9682, 0.1558, 0.3565], ["Mg", 0.8212, 0.755, 0.6948], ["O", 0.4676, 0.7145, 0.6484], ["Al", 0.6223, 0.4945, 0.73], ["O", 0.2818, 0.8668, 0.7183], ["O", 0.7791, 0.2962, 0.5046], ["O", 0.4854, 0.1637, 0.3309], ["Al", 0.3322, 0.7278, 0.6202], ["O", 0.1865, 0.9428, 0.6471], ["Mg", 0.906, 0.7771, 0.3268], ["O", 0.2503, 0.4609, 0.4155], ["Al", 0.2349, 0.785, 0.5208], ["O", 0.0674, 0.7035, 0.5498], ["O", 0.0308, 0.0953, 0.6599], ["O", 0.4666, 0.0968, 0.7984], ["O", 0.6639, 0.0267, 0.84], ["Al", 0.6608, 0.8799, 0.8541], ["O", 0.0033, 0.9188, 0.5729], ["O", 0.5662, 0.8218, 0.3212], ["Al", 0.481, 0.8104, 0.3765], ["Al", 0.9039, 0.5169, 0.3609], ["Al", 0.3649, 0.385, 0.758], ["O", 0.246, 0.1273, 0.2806], ["O", 0.0656, 0.7946, 0.2865], ["O", 0.5961, 0.3863, 0.5986], ["Al", 0.664, 0.5878, 0.5219], ["Mg", 0.6539, 0.7744, 0.6025], ["O", 0.13, 0.151, 0.453], ["O", 0.7461, 0.1671, 0.338], ["O", 0.6051, 0.1706, 0.5827], ["O", 0.347, 0.9305, 0.8931], ["O", 0.4898, 0.993, 0.5081], ["O", 0.2214, 0.189, 0.6003], ["Mg", 0.8438, 0.0876, 0.6115], ["Al", 0.1613, 0.9629, 0.3049], ["O", 0.0907, 0.3494, 0.6268], ["O", 0.4967, 0.3438, 0.7649], ["Mg", 0.6422, 0.2563, 0.6493], ["Al", 0.1921, 0.2834, 0.6524], ["O", 0.1629, 0.6309, 0.646], ["O", 0.6031, 0.3333, 0.4199], ["O", 0.6576, 0.9484, 0.5863], ["O", 0.7738, 0.9109, 0.6671], ["O", 0.0416, 0.4616, 0.5566], ["O", 0.3028, 0.1557, 0.8691], ["O", 0.2856, 0.6108, 0.7574], ["O", 0.9703, 0.4172, 0.6971], ["O", 0.5198, 0.8085, 0.9004], ["O", 0.792, 0.6397, 0.5687], ["Al", 0.3486, 0.448, 0.3632], ["O", 0.2114, 0.2928, 0.7222], ["Al", 0.0956, 0.342, 0.5598], ["Al", 0.5358, 0.2197, 0.7484], ["O", 0.8074, 0.8679, 0.8504], ["O", 0.3276, 0.2854, 0.3611], ["Al", 0.7409, 0.5274, 0.6297], ["Mg", 0.1728, 0.0239, 0.4086], ["Al", 0.4161, 0.0391, 0.3768], ["O", 0.9253, 0.6984, 0.6491], ["O", 0.3584, 0.4201, 0.6345], ["O", 0.7326, 0.6783, 0.29], ["Mg", 0.6114, 0.9414, 0.6688], ["O", 0.5499, 0.9281, 0.7386], ["Mg", 0.8729, 0.2285, 0.3954], ["O", 0.2351, 0.3946, 0.5193], ["Al", 0.2077, 0.8138, 0.7773], ["O", 0.6865, 0.42, 0.6901], ["Al", 0.6395, 0.7243, 0.3278], ["Al", 0.5411, 0.0007, 0.572], ["Mg", 0.3992, 0.5904, 0.5087], ["Al", 0.9603, 0.7484, 0.583], ["O", 0.3581, 0.0814, 0.4311], ["O", 0.834, 0.375, 0.4013], ["O", 0.7576, 0.1537, 0.6634], ["Al", 0.9083, 0.0217, 0.7086], ["O", 0.7937, 0.0746, 0.4513], ["O", 0.1725, 0.6473, 0.4702], ["Al", 0.4794, 0.568, 0.6612], ["O", 0.5604, 0.7549, 0.8048], ["Mg", 0.4059, 0.3215, 0.5803], ["Mg", 0.6687, 0.2861, 0.3505], ["O", 0.9096, 0.9026, 0.7489], ["O", 0.4711, 0.1458, 0.6891], ["O", 0.1696, 0.9202, 0.8135], ["Mg", 0.5989, 0.9574, 0.4585], ["O", 0.9195, 0.6697, 0.3815], ["Mg", 0.7312, 0.759, 0.7909], ["Al", 0.6109, 0.6666, 0.425], ["Al", 0.0992, 0.5301, 0.7404], ["O", 0.5133, 0.9704, 0.3965], ["Al", 0.5994, 0.0548, 0.7872], ["O", 0.0718, 0.6633, 0.7537], ["Mg", 0.9954, 0.9453, 0.8178], ["Al", 0.9016, 0.7124, 0.443], ["O", 0.9005, 0.5653, 0.472], ["Al", 0.8707, 0.2076, 0.4953], ["O", 0.9446, 0.183, 0.5498], ["Al", 0.1888, 0.58, 0.4083], ["O", 0.2288, 0.4057, 0.3124], ["Al", 0.7568, 0.3972, 0.4557], ["O", 0.7544, 0.7977, 0.3812], ["O", 0.0093, 0.323, 0.4579], ["Al", 0.3587, 0.7819, 0.876], ["O", 0.4966, 0.504, 0.4643], ["Mg", 0.1003, 0.7488, 0.6816], ["Al", 0.4397, 0.7704, 0.768], ["O", 0.6593, 0.4291, 0.5069], ["O", 0.9288, 0.1675, 0.7418], ["O", 0.6952, 0.2169, 0.7547], ["O", 0.7532, 0.6348, 0.7544], ["Al", 0.3473, 0.9854, 0.6707], ["O", 0.0738, 0.4093, 0.7895], ["Mg", 0.1725, 0.7393, 0.3318], ["Al", 0.1104, 0.0269, 0.6206], ["O", 0.5237, 0.3935, 0.2764], ["O", 0.4823, 0.5308, 0.7257], ["O", 0.0693, 0.549, 0.3593], ["O", 0.5162, 0.5841, 0.3663], ["O", 0.2854, 0.3943, 0.812], ["Al", 0.4069, 0.2501, 0.3069], ["O", 0.5279, 0.7626, 0.4391], ["Al", 0.3282, 0.0328, 0.8422], ["O", 0.6561, 0.6261, 0.6524], ["O", 0.8348, 0.4306, 0.6079], ["Al", 0.0113, 0.4636, 0.6272], ["O", 0.4118, 0.2317, 0.5131], ["O", 0.3088, 0.7108, 0.3712], ["O", 0.3336, 0.7272, 0.5533], ["O", 0.2542, 0.931, 0.3522], ["Al", 0.1619, 0.3179, 0.4588], ["Al", 0.8418, 0.2502, 0.717], ["O", 0.0831, 0.1417, 0.818], ["H", 0.8993, 0.1388, 0.331], ["H", 0.8749, 0.6108, 0.2201], ["H", 0.6827, 0.0754, 0.3285], ["H", 0.179, 0.4524, 0.3078], ["H", 0.3707, 0.2423, 0.8813], ["H", 0.1656, 0.1749, 0.8384], ["H", 0.5051, 0.7306, 0.9203], ["H", 0.3671, 0.9697, 0.9268]]}, "definitions": "The barrier for holes is the channel's valence edge less the insulator's, and that for electrons is the insulator's conduction edge less the channel's. By our own rule, the glass's valence edge passes over one filled level for every 20 anions, which in oxides usually puts it 0.2 to 0.7 eV under the highest, and with nitrogen can put it further. Its conduction edge passes over up to as many empty levels that are spread over fewer than ten atoms.", "run_times": ["r²SCAN and HSE06 on the channel in our DFT code, 2 runs (3 to 12 atoms): 24 to 45 s each on 16 vCPUs (AMD EPYC, Intel Xeon).", "melt, quench and vibrations of the glass with PET-MAD, 6 runs (127 atoms): 1,155 to 2,069 s each on 4 vCPUs (AMD EPYC, Intel Xeon).", "r²SCAN relaxation of the glass in our DFT code, 6 runs (127 atoms): 81 to 301 s each on 16 vCPUs (AMD EPYC, Intel Xeon).", "levels of the glass in our DFT code, once with HSE06 and twice with dielectric-dependent PBE0, 6 runs (127 atoms): 262 to 543 s each on 16 vCPUs (Intel Xeon).", "melt and quench of the film with PET-MAD, 16 runs (160 atoms): 1,743 to 3,403 s each on 4 vCPUs (AMD EPYC, Intel Xeon).", "relaxation of the sheet on the film with PET-MAD and D3, 16 runs (196 atoms): 512 to 1,258 s each on 4 vCPUs (AMD EPYC).", "r²SCAN+rVV10 relaxation of the stack in our DFT code, 16 runs (196 atoms): 67 to 188 s each on 16 vCPUs (AMD EPYC, Intel Xeon)."]}